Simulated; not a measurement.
{"formula": "BiMgO(AsO4)", "space_group": "P-1", "property": "spin–orbit splittings at the band edges", "method": {"name": "r²SCAN with spin–orbit coupling", "program": "dft", "known_error": "In our tests on 11 semiconductors with no atom heavier than tellurium, r²SCAN's split-off energies were typically 5% under the measured ones (in Carrier and Wei, arXiv:cond-mat/0403409), while its gaps are usually too narrow, and its spin splittings have had only one test against measurement (Sakano et al., arXiv:1205.3005)."}, "notes": ["The bands, and so the gap, were made self-consistent with spin–orbit coupling, with no atom moved.", "The crystal has an inversion, which with time reversal keeps every level twofold, so no band's spins are split.", "Coordinates of k are in the reciprocal axes of the conventional cell.", "The remaining notes are on the crystal's structure and ground state.", "With spin–orbit coupling a gap in r²SCAN is usually too narrow, so it needn't be nearer the real one than the gap without."], "values": {"r²SCAN_gap_without_the_coupling_eV": 4.07, "r²SCAN_gap_with_the_coupling_eV": 3.79, "valence_top_at": "near k = (−0.24, 0.1, 0.25)", "conduction_bottom_at": "near k = (0, 0.15, 0.42)", "valence_spin_splitting_meV": 0, "valence_spin_splitting_coefficient_α_eV_Å": 0, "conduction_spin_splitting_meV": 0, "conduction_spin_splitting_coefficient_α_eV_Å": 0}, "structure": {"cell": {"a": 5.29, "b": 6.764, "c": 6.868, "alpha": 110.81, "beta": 107.95, "gamma": 95.86}, "sites": [["Bi", "2i", 0.0921, 0.2609, 0.0321], ["Mg", "2i", 0.331, 0.8656, 0.7295], ["As", "2i", 0.3425, 0.3161, 0.6127], ["O", "2i", 0.0814, 0.2751, 0.3742], ["O", "2i", 0.234, 0.1549, 0.7258], ["O", "2i", 0.2688, 0.9998, 0.0477], ["O", "2i", 0.3721, 0.7394, 0.4277], ["O", "2i", 0.4181, 0.5832, 0.7921]], "relaxed_in": "r²SCAN", "starting_structure": "a guess, made by putting other elements into another crystal's structure, and relaxing or resizing it with learned potentials"}, "ground_state": {"method": "r²SCAN", "program": "dft", "energy_above_hull_meV_per_atom": 0, "magnetic_order": "none"}, "notes_on_the_results": {"notes": ["Without the coupling, neither edge is a threefold level that lies clear of the other bands, so no split-off energy is given.", "The remaining notes are on the crystal's structure and ground state.", "Without spin–orbit coupling, a wide gap in r²SCAN of an oxide of Bi is typically within about 10% of the measured edge of absorption."]}, "run_times": {"this_property": ["r²SCAN+SOC single point with band energies (16 atoms, 48 k-points, with a search for the band edges over many further k-points): 22 s on 16 vCPUs (AMD EPYC)."]}}